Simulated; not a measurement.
{"formula": "LaScMg2", "space_group": "P4/mmm", "property": "a calculation that gave no result", "of": {"calculation": "magnetocrystalline anisotropy", "settings": {"functional": "r2SCAN", "self-consistent": false}}, "method": {"name": "magnetocrystalline anisotropy, for the crystal as relaxed in r²SCAN", "program": "dft"}, "caution": "The crystal's structure or ground state is in some doubt; see the notes after the results.", "structure": {"cell": {"a": 3.656, "c": 8.156}, "sites": [["La", "1a", 0, 0, 0], ["Sc", "1b", 0, 0, 0.5], ["Mg", "2h", 0.5, 0.5, 0.2857]], "relaxed_in": "r²SCAN", "starting_structure": "a calculated one from the Alexandria database"}, "ground_state": {"method": "r²SCAN", "program": "dft", "energy_above_hull_meV_per_atom": 54, "magnetic_order": "ferrimagnetic"}, "notes_on_the_results": {"notes": ["The anisotropy is not settled, since the spins' response to spin–orbit coupling could not be solved.", "The remaining notes are on the crystal's structure and ground state.", "Another structure of this formula, one built by analogy in space group Fm-3m, lies 8 meV per atom below the crystal.", "DFT often gives a metal weak moments that the real one lacks, so this one's may not be real."]}, "run_times": {"this_calculation": ["r²SCAN single point with force-theorem magnetic anisotropy, stopped by an error (4 atoms, 432 k-points, spin-polarised): 15 s on 16 vCPUs (Intel Xeon)."]}}